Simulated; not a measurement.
{"material": "amorphous SiO₂/largely crystalline HfO₂ with an oxide layer of 50% P and 50% Zr", "family": "dipole layers between amorphous silica and largely crystalline hafnia", "design": {"dopant": "Zr", "codopant": "P", "share": 50}, "added_cations_1e14_per_cm2": {"P": 3.63, "Zr": 3.63}, "method": "Learned potentials made this structure. NEP89 quenched the two films, and PET-MAD relaxed them, and then, with every mass set to 25 u, melted the middle of the stack at 5000 K, held it at 3200 K for 4.5 ps, cooled it to 1400 K in 9 ps and then to 100 K, and relaxed it. r²SCAN at 500 eV (PAW, Γ point, dipole correction) then relaxed it for up to 12 steps, towards 0.12 eV/Å. Atoms tagged 0 stayed where the potentials put them, and those tagged 2 moved as one body. The undoped stacks' and crystalline oxides' values were calculated beforehand in the DFT code, with the same PAW files. A threshold shift is the vacuum step of a blank, which is the same stack with a layer of HfO₂, less this stack's. In trials with P alone, no chain of bonds joined the silica to the hafnia in 3 of 16 cells. The shift of such a cell is that of two separate faces with the oxide between them, and not of a bonded gate stack.", "check_against_measurements": "This method missed its check: for six elements, differences between mean shifts were 0.32 V off, where 0.25 was allowed and predicting no change gives 0.44. That supports a large change's direction, and not its size. The other quantities are unchecked. No measured shift was compared for P. No measured shift was compared for Zr.", "limits": "There is no silicon channel, gate metal or fixed charge, and the layer was put at the interface by hand. The potentials have no explicit long-range electrostatics. PET-MAD's energies favour large dipoles more than r²SCAN's do, so it probably exaggerates differences between layers. The slab's free faces can set its gap. The melt's height is fixed by an assumed volume for each oxide, which the added thickness mostly repeats.", "note": "This is one small glass. Its step scatters from glass to glass by 0.6 to 1.2 V, depending on the layer, so only the mean of many is a prediction. A state's shares are as the DFT code divides it among the atoms, and another division would give other shares.", "zero_of_the_shifts": "The blank only adds HfO₂ to HfO₂, which should shift nothing, yet its vacuum step lies 0.26 ± 0.05 V from that of the stack with no layer, for an unknown cause. So the zero of these shifts is unsure by about that much, and those from the blank were mostly more negative than the measured ones.", "threshold_shift_of_all_cells_V": {"mean": -0.347, "standard_error": 0.082, "cells": 127, "mean_from_the_stack_with_no_layer": -0.082}, "r2SCAN": {"vacuum_step_hafnia_less_silica_eV": -1.247, "slab_gap_eV": 4.168, "highest_filled_state_shares": {"O": 0.94, "Si": 0.0, "Hf": 0.05, "Zr": 0.01, "P": 0.0}, "lowest_empty_state_shares": {"O": 0.3, "Si": 0.01, "Hf": 0.07, "Zr": 0.62, "P": 0.01}, "threshold_shift_V": -0.371, "largest_force_left_eV_per_angstrom": 0.086, "dopants": {"P": {"effective_coordination_number": 3.93, "oxygen_bond_angstrom": 1.542, "share_of_its_oxygens_on_Si": 0.13, "share_of_its_oxygens_on_Hf": 0.6}, "Zr": {"effective_coordination_number": 4.98, "oxygen_bond_angstrom": 2.06, "share_of_its_oxygens_on_Si": 0.25, "share_of_its_oxygens_on_Hf": 0.65}}, "Si_O_Si_bridges": 42, "oxygens_on_one_Si": 12, "O_O_bonds": 0}, "structure_from_the_learned_potentials": {"cell_angstrom": [10.5, 10.5, 30.0], "elements": "O O O O Si O Si O O O O O Si O O Si Si Si O Si Si O O O Si O Si O O Si O O O Si O O O O O Si Si O O Si O O O O O Si Si O O O O O O Si Si O Si O O O Si Si O O Si O O Si O O Hf Hf O O O O O O O O O Hf Hf O Hf O Hf Hf Hf Hf O O Hf O Hf O O O O O O O O Hf Hf O Hf Hf Hf O O O Hf O O O O O O Hf O Hf O O O O O O Hf Hf O O O Hf O O O O Hf Hf Zr P O O O O P Zr Zr O O O O P O O O O O O P Zr O O O O", "tags": "10110000110111101011100100001110110111110001000101110100000011100101001011211212112221121211122221221211121222221122222121121111121221211112221211111111111111111111111111", "positions_angstrom": [[3.118, 8.192, 10.283], [8.443, 6.073, 7.919], [4.039, 5.278, 13.524], [8.381, 10.449, 15.037], [9.724, 2.888, 8.4], [2.887, 0.908, 8.105], [4.263, 3.494, 7.072], [10.034, 6.24, 5.909], [0.784, 9.343, 10.177], [2.444, 10.028, 12.138], [4.219, 4.968, 6.406], [9.95, 6.488, 10.405], [3.751, 1.723, 9.211], [4.409, 5.956, 10.784], [0.622, 5.15, 12.514], [7.697, 0.242, 5.93], [3.542, 0.728, 11.961], [8.454, 5.959, 6.286], [7.063, 1.566, 11.145], [5.219, 8.262, 14.123], [4.894, 5.867, 12.32], [3.634, 6.554, 8.267], [2.22, 6.694, 6.103], [9.386, 1.273, 12.343], [1.938, 1.7, 7.018], [7.77, 4.581, 5.695], [6.352, 8.117, 6.189], [4.83, 7.526, 6.045], [7.674, 5.35, 10.155], [6.037, 0.496, 10.521], [8.519, 3.612, 11.823], [3.028, 2.708, 6.316], [8.919, 8.77, 9.037], [9.048, 5.622, 9.339], [8.655, 2.882, 7.213], [9.231, 2.018, 9.709], [9.47, 8.113, 14.448], [6.138, 4.824, 12.244], [5.25, 1.127, 9.262], [8.588, 2.1, 11.206], [7.491, 9.409, 8.573], [9.236, 10.458, 5.486], [0.541, 7.594, 8.004], [1.933, 8.833, 11.193], [6.641, 9.567, 5.457], [3.904, 3.24, 8.665], [10.012, 4.357, 9.035], [6.814, 9.713, 9.984], [6.643, 8.289, 7.772], [3.292, 6.628, 9.839], [7.644, 4.97, 11.719], [4.953, 0.008, 11.596], [7.672, 0.173, 7.564], [1.241, 7.627, 12.047], [0.144, 10.117, 7.771], [0.609, 8.67, 5.602], [5.844, 3.1, 6.901], [0.024, 8.908, 8.852], [0.727, 7.261, 6.403], [7.322, 1.73, 5.378], [0.784, 6.25, 11.306], [3.091, 1.649, 10.686], [1.925, 5.83, 10.241], [1.306, 0.767, 5.846], [0.179, 10.134, 6.141], [9.711, 9.477, 15.212], [0.671, 2.4, 7.819], [8.222, 6.155, 12.658], [3.73, 6.478, 6.67], [7.495, 7.1, 5.644], [5.173, 7.456, 12.738], [7.357, 3.101, 6.284], [2.162, 1.859, 20.622], [4.934, 5.393, 20.957], [7.39, 7.143, 24.194], [0.699, 3.472, 20.37], [7.347, 1.948, 20.382], [8.538, 1.894, 24.622], [7.83, 3.093, 17.125], [8.864, 3.645, 22.809], [10.107, 7.46, 18.902], [10.228, 8.997, 20.976], [3.288, 5.39, 24.62], [0.89, 3.641, 22.616], [0.851, 8.893, 24.575], [3.914, 5.398, 19.039], [6.704, 9.741, 16.089], [8.539, 8.892, 24.622], [6.484, 7.129, 20.523], [6.138, 3.646, 22.61], [3.929, 8.747, 19.234], [9.623, 1.664, 14.247], [0.85, 7.277, 20.386], [7.39, 3.644, 24.196], [3.294, 8.897, 24.618], [6.097, 8.895, 24.563], [4.73, 8.896, 23.089], [2.64, 6.88, 19.53], [9.981, 8.894, 23.1], [3.293, 1.894, 24.618], [2.527, 1.131, 17.996], [3.609, 3.644, 22.801], [4.907, 1.929, 21.025], [1.751, 5.137, 14.819], [5.706, 3.368, 15.495], [3.614, 7.144, 22.809], [5.009, 8.806, 20.973], [4.729, 1.896, 23.089], [7.393, 0.142, 24.195], [0.849, 1.895, 24.577], [9.981, 1.895, 23.101], [2.143, 3.642, 24.199], [0.973, 0.208, 20.582], [2.289, 9.225, 20.265], [8.862, 7.147, 22.804], [6.093, 5.395, 24.566], [2.143, 7.144, 24.2], [6.14, 7.142, 22.608], [0.892, 7.147, 22.615], [5.862, 0.936, 16.452], [3.613, 0.146, 22.802], [7.456, 5.414, 20.316], [4.806, 0.168, 19.18], [2.148, 0.143, 24.201], [3.176, 2.761, 15.781], [9.118, 9.13, 18.678], [2.435, 3.974, 19.336], [8.366, 0.867, 18.143], [3.902, 5.54, 17.053], [0.845, 5.398, 24.567], [10.17, 9.264, 16.737], [8.535, 5.396, 24.619], [4.727, 5.393, 23.091], [8.258, 6.574, 14.526], [6.097, 1.897, 24.562], [4.791, 8.986, 17.031], [0.145, 5.37, 20.866], [6.416, 3.705, 20.532], [10.042, 1.832, 16.537], [8.866, 0.144, 22.81], [0.892, 0.143, 22.62], [6.141, 0.143, 22.609], [6.336, 0.266, 20.513], [9.977, 5.397, 23.095], [1.177, 0.269, 16.924], [3.503, 8.972, 16.202], [9.839, 5.314, 14.701], [2.381, 8.703, 17.202], [5.409, 9.857, 14.333], [6.551, 7.753, 14.938], [7.213, 3.588, 15.733], [3.69, 2.083, 19.332], [4.465, 1.441, 15.137], [5.1, 3.61, 18.964], [0.41, 3.182, 13.994], [3.08, 10.361, 15.628], [3.775, 1.604, 13.261], [0.546, 4.711, 14.024], [0.234, 0.01, 18.729], [0.365, 0.071, 14.738], [7.408, 5.094, 15.699], [7.998, 2.819, 14.669], [7.69, 8.696, 17.387], [5.219, 7.127, 18.992], [9.043, 2.152, 17.724], [3.648, 4.624, 15.388], [9.81, 3.026, 18.712], [10.185, 1.843, 21.04], [3.765, 7.991, 14.997], [7.491, 9.012, 20.1]]}, "structure_after_r2SCAN": {"cell_angstrom": [10.5, 10.5, 30.0], "elements": "O O O O Si O Si O O O O O Si O O Si Si Si O Si Si O O O Si O Si O O Si O O O Si O O O O O Si Si O O Si O O O O O Si Si O O O O O O Si Si O Si O O O Si Si O O Si O O Si O O Hf Hf O O O O O O O O O Hf Hf O Hf O Hf Hf Hf Hf O O Hf O Hf O O O O O O O O Hf Hf O Hf Hf Hf O O O Hf O O O O O O Hf O Hf O O O O O O Hf Hf O O O Hf O O O O Hf Hf Zr P O O O O P Zr Zr O O O O P O O O O O O P Zr O O O O", "tags": "10110000110111101011100100001110110111110001000101110100000011100101001011211212112221121211122221221211121222221122222121121111121221211112221211111111111111111111111111", "positions_angstrom": [[3.131, 8.117, 10.314], [8.443, 6.073, 7.919], [3.987, 5.089, 13.476], [8.356, 10.247, 14.958], [9.724, 2.888, 8.4], [2.887, 0.908, 8.105], [4.263, 3.494, 7.072], [10.034, 6.24, 5.909], [0.801, 9.298, 10.177], [2.453, 9.969, 12.124], [4.219, 4.968, 6.406], [9.909, 6.47, 10.421], [3.745, 1.72, 9.211], [4.362, 5.81, 10.75], [0.6, 5.045, 12.454], [7.697, 0.242, 5.93], [3.529, 0.685, 11.947], [8.454, 5.959, 6.286], [7.012, 1.607, 11.092], [5.171, 8.098, 14.091], [4.844, 5.702, 12.287], [3.634, 6.554, 8.267], [2.22, 6.694, 6.103], [9.305, 1.157, 12.285], [1.938, 1.7, 7.018], [7.77, 4.581, 5.695], [6.352, 8.117, 6.189], [4.83, 7.526, 6.045], [7.65, 5.281, 10.131], [6.021, 0.493, 10.501], [8.535, 3.566, 11.815], [3.028, 2.708, 6.316], [8.921, 8.77, 9.034], [9.026, 5.603, 9.341], [8.655, 2.882, 7.213], [9.225, 2.003, 9.689], [9.506, 7.918, 14.44], [6.104, 4.678, 12.193], [5.228, 1.098, 9.234], [8.56, 2.064, 11.174], [7.491, 9.409, 8.573], [9.236, 10.458, 5.486], [0.541, 7.594, 8.004], [1.934, 8.764, 11.2], [6.641, 9.567, 5.457], [3.904, 3.24, 8.665], [10.012, 4.357, 9.035], [6.823, 9.718, 9.985], [6.643, 8.289, 7.772], [3.274, 6.563, 9.833], [7.61, 4.889, 11.694], [4.95, -0.006, 11.578], [7.672, 0.173, 7.564], [1.234, 7.556, 12.045], [0.144, 10.117, 7.771], [0.609, 8.67, 5.602], [5.844, 3.1, 6.901], [0.024, 8.908, 8.852], [0.727, 7.261, 6.403], [7.322, 1.73, 5.378], [0.756, 6.193, 11.291], [3.087, 1.626, 10.682], [1.882, 5.793, 10.2], [1.306, 0.767, 5.846], [0.179, 10.134, 6.141], [9.704, 9.312, 15.162], [0.671, 2.4, 7.819], [8.138, 6.086, 12.645], [3.73, 6.478, 6.67], [7.495, 7.1, 5.644], [5.11, 7.286, 12.714], [7.357, 3.101, 6.284], [2.089, 1.764, 20.562], [4.847, 5.304, 20.897], [7.312, 7.061, 24.136], [0.628, 3.386, 20.31], [7.262, 1.859, 20.309], [8.46, 1.812, 24.564], [7.779, 2.961, 17.072], [8.786, 3.563, 22.751], [10.066, 7.354, 18.839], [10.134, 8.919, 20.902], [3.209, 5.308, 24.562], [0.812, 3.559, 22.558], [0.773, 8.811, 24.517], [3.835, 5.298, 18.973], [6.684, 9.562, 16.036], [8.461, 8.81, 24.564], [6.392, 7.031, 20.464], [6.06, 3.564, 22.552], [3.841, 8.644, 19.19], [9.569, 1.499, 14.19], [0.787, 7.187, 20.334], [7.312, 3.562, 24.138], [3.215, 8.815, 24.561], [6.019, 8.813, 24.506], [4.651, 8.814, 23.031], [2.566, 6.773, 19.479], [9.903, 8.812, 23.042], [3.214, 1.812, 24.56], [2.491, 0.998, 17.941], [3.531, 3.562, 22.743], [4.831, 1.849, 20.963], [1.676, 4.929, 14.769], [5.654, 3.208, 15.452], [3.536, 7.062, 22.751], [4.921, 8.706, 20.92], [4.651, 1.814, 23.031], [7.315, 0.06, 24.138], [0.77, 1.813, 24.519], [9.903, 1.813, 23.043], [2.065, 3.56, 24.141], [0.903, 0.116, 20.528], [2.2, 9.111, 20.229], [8.784, 7.065, 22.746], [6.014, 5.312, 24.508], [2.065, 7.062, 24.142], [6.062, 7.06, 22.55], [0.814, 7.064, 22.557], [5.879, 0.777, 16.381], [3.534, 0.064, 22.744], [7.363, 5.318, 20.255], [4.735, 0.065, 19.134], [2.069, 0.061, 24.143], [3.137, 2.588, 15.793], [9.076, 9.02, 18.653], [2.364, 3.873, 19.282], [8.33, 0.743, 18.085], [3.824, 5.408, 16.984], [0.767, 5.316, 24.51], [10.142, 9.149, 16.696], [8.457, 5.314, 24.561], [4.648, 5.311, 23.033], [8.236, 6.425, 14.517], [6.019, 1.814, 24.505], [4.762, 8.859, 16.981], [0.077, 5.28, 20.812], [6.328, 3.61, 20.472], [9.983, 1.703, 16.46], [8.787, 0.062, 22.752], [0.813, 0.061, 22.562], [6.062, 0.061, 22.551], [6.26, 0.177, 20.455], [9.899, 5.315, 23.037], [1.141, 0.139, 16.866], [3.47, 8.823, 16.166], [9.753, 5.084, 14.6], [2.357, 8.564, 17.18], [5.355, 9.694, 14.282], [6.513, 7.594, 14.896], [7.158, 3.433, 15.677], [3.615, 1.992, 19.275], [4.429, 1.277, 15.126], [5.02, 3.517, 18.901], [0.374, 2.997, 13.852], [3.034, 10.197, 15.576], [3.736, 1.545, 13.264], [0.489, 4.524, 13.935], [0.198, -0.093, 18.666], [0.338, -0.078, 14.675], [7.344, 4.939, 15.638], [7.949, 2.653, 14.623], [7.677, 8.543, 17.337], [5.131, 7.03, 18.934], [9.001, 2.026, 17.656], [3.58, 4.447, 15.343], [9.769, 2.912, 18.624], [10.116, 1.757, 20.976], [3.727, 7.826, 14.977], [7.404, 8.919, 20.037]]}, "run_times": ["melt and quench of 2 cells with the learned potential PET-MAD, 64 runs (170 atoms): 2,089 to 5,265 s each on 4 vCPUs (AMD EPYC, Intel Xeon).", "r²SCAN relaxation, 128 runs (170 atoms): 126 to 1,198 s each on 16 vCPUs (AMD EPYC, Intel Xeon).", "HSE06 single point, 4 runs (170 atoms): 763 to 935 s each on 16 vCPUs (Intel Xeon)."]}